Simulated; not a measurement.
{"formula": "Zr2CoP", "space_group": "P2_1/m", "property": "vacancy", "of": {"defect": "Co vacancy", "charge": 0}, "method": {"name": "r²SCAN supercell, relaxed in a fixed cell", "program": "dft", "known_error": "In 25 pure metals the vacancy's energy was 0.3 eV from the measured one on average and up to 1.1 eV off; no alloy or metallic compound was checked, and of magnetic compounds only two oxides, whose O vacancies were 0.3 and 0.9 eV too high."}, "notes": ["It is in an antiferromagnetic supercell of 64 atoms that repeats every 10.4 Å.", "In the compound the chemical potential of Co is at most its element's, and wherever it is lower, the vacancy costs less by as much.", "The remaining notes are on the crystal's structure and ground state.", "r²SCAN puts the magnetic metals Cr, Fe and Co too low in energy beside many of their compounds, so one that has been made can seem unstable, most of all where that element is among its competing phases."], "caution": "The crystal's structure or ground state is in some doubt; see the notes after the results.", "values": {"formation_energy_with_its_atom_put_in_its_element_eV": 1.05, "the_same_with_no_atom_moved_eV": 1.26, "element_as": "ferromagnetic fcc Co (space group Fm-3m, lower in r²SCAN than its usual form)", "change_of_net_moment_muB": 0.1}, "structure": {"cell": {"a": 5.245, "b": 3.634, "c": 7.455, "beta": 109.98}, "sites": [["Zr", "2e", 0.2051, 0.25, 0.42], ["Zr", "2e", 0.7247, 0.25, 0.936], ["Co", "2e", 0.1414, 0.25, 0.7889], ["P", "2e", 0.6408, 0.25, 0.2888]], "relaxed_in": "r²SCAN", "starting_structure": "a calculated one from the Materials Project"}, "ground_state": {"method": "r²SCAN", "program": "dft", "energy_above_hull_meV_per_atom": 12, "magnetic_order": "antiferromagnetic"}, "notes_on_the_results": {"notes": ["Relaxing moves the nearest atoms: 2 P by 0.05 Å outwards; 5 Zr by 0.01 to 0.13 Å outwards.", "A learned potential (PET-OMat) gave DFT its first guess, and found no other low minimum by pushing the atoms around this vacancy.", "The remaining notes are on the crystal's structure and ground state.", "DFT often gives a metal weak moments that the real one lacks, so this one's may not be real."]}, "run_times": {"this_property": ["The learned potential PET-OMat, relaxations of a supercell with a vacancy (63 atoms, 1 defect position): 20 s on 16 vCPUs (Intel Xeon).", "r²SCAN relaxation in a fixed cell, 2 runs (18 k-points, spin-polarised): 3.5 min (64 atoms, 4 steps) and 4.9 min (63 atoms, 5 steps) on 16 vCPUs (AMD EPYC).", "r²SCAN single point, 4 runs (spin-polarised): from 14 s (16 atoms, 72 k-points) to 22 min (63 atoms, 150 k-points) on 16 vCPUs (AMD EPYC), summing to 28 min.", "Together these used 9.8 vCPU-hours.", "Its runs, timed or not, include those on the perfect crystal, but not any shared ones behind its element's energy."]}}